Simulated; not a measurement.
{"formula": "TbPO4", "space_group": "I4_1/amd", "property": "how the gap and the moments change with volume and pressure", "method": {"name": "a calculation under pressure, starting from the crystal as relaxed in vdW-DF-cx", "program": "VASP 6.6.1", "run_in": "vdW-DF-cx", "as_run": ["VASP calculated the response to pressure, in vdW-DF-cx."], "in_general": "The crystal is held at 2% less and more volume, or 1% if its gap is narrow, with its shape and atoms relaxed, in the ground state's own method and magnetic order. The gap is that method's own, and not a hybrid's. No slope counts where the two sides differ widely, as when another band edge or spin state takes over. Our DFT code or VASP gives each cell's forces, stress, moments and levels. Our DFT code relaxes the atoms, and our own scripts do so for VASP, whose stress they correct for its cutoff. They also choose the cells and take differences.", "caveats": ["Our PAW files hold the 4f electrons of Tb in the core, as those of a trivalent ion, so its 4f moments and levels are left out unless a method treats that shell by name."]}, "notes": ["These calculations were built for searches that have targets. A number that is said to meet or count for no target, or not to be judged, is one that we don't rely on."], "structure": {"origin_choice": 2, "cell": {"a": 6.919, "c": 6.047}, "sites": [["Tb", "4a", 0, 0.75, 0.125], ["P", "4b", 0, 0.25, 0.375], ["O", "16h", 0, 0.0746, 0.2152]], "relaxed_in": "vdW-DF-cx", "starting_structure": "a measured one from the Crystallography Open Database"}, "values": {"gap's_slope_with_the_logarithm_of_the_volume_in_eV": null, "gap's_slope_with_pressure_in_meV_per_GPa": null, "least_direct_gap's_slope_with_the_logarithm_of_the_volume_in_eV": -7.3, "growth_of_the_moments_for_1%_more_volume_in_%": null, "bulk_modulus_under_hydrostatic_pressure_in_GPa": 147}, "notes_on_the_results": {"notes": ["VASP calculated the response to pressure, in vdW-DF-cx.", "Under pressure: with 2% less and more volume (steps of 0.02 in ln V), and the shape and atoms relaxed, the pressure changes by +3.12 and −2.75 GPa, which is a bulk modulus of 147 GPa. Each 1% of volume changes a by 0.41% and c by 0.17%.", "The vdW-DF-cx gap changes by +125 meV when squeezed and by −145 meV when stretched. Those make no single slope, as the bottom of the conduction bands moves to another k-point when squeezed. The squeezed side alone gives a dE/d ln V of −6.25 eV and the stretched side −7.25, and neither counts for a target.", "The least direct gap changes by +147 meV when squeezed and by −145 meV when stretched, so its dE/d ln V is −7.30 eV and its dE/dP is 49.8 meV per GPa."]}, "run_times": {"this_calculation": ["The learned potential PET-OMat, finite-difference Hessian to precondition DFT's relaxation, 5 runs (12 atoms): 10 to 11 s each on 4 vCPUs (Intel Xeon), summing to 54 s.", "VASP, vdW-DF-cx relaxation in a fixed cell, 5 runs (12 atoms, 256 k-points): from 1.7 min (3 steps) to 1.9 min (2 steps) on 16 vCPUs, summing to 8.9 min.", "VASP, vdW-DF-cx single point with band energies, 3 runs (12 atoms, 4×4×4 k-mesh, bands at 38 k-points): 40 to 68 s each on 16 vCPUs (AMD EPYC), summing to 2.7 min.", "Together these used 3.1 vCPU-hours."]}}